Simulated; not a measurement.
{"fragment": "CH3", "formula": "CH3", "covered_by": "Al*, 16 in the cell, or 13.8 a nm²", "face": "Al₃Sc(111)", "about": "Part of a network of reactions for the thermal atomic layer deposition of Al3Sc on itself. The slab was cut from the crystal at rev-vdW-DF2's lattice (a = 4.094 Å), and is 7.3 Å thick, with its lowest 50% of atoms held and Al and Sc outermost. In rev-vdW-DF2 it had the lowest surface energy of 9 endings of 5 low-index faces that aren't polar, each in its smallest cell, at chemical potentials midway between those of the film's equilibria with its two neighbouring solids. In rev-vdW-DF2's tests of this slab with Cl, CO and an adatom, a finer k-mesh than the energies' moved an energy of adsorption by up to 0.03 eV (2.3%), a wider cell (where the site was the same) by 0.04 eV (2.8%), and more held layers by 0.11 eV (7.6%), where the percentages are of those energies' mean size.", "method": "Plane-wave PAW DFT in our DFT code. rev-vdW-DF2 made the structures and vibrations, from starts that learned potentials proposed, and r²SCAN+rVV10, optB88-vdW and RPBE are single points on those structures. optB88-vdW is close kin to rev-vdW-DF2, so their agreement shows little. RPBE has no dispersion, so it binds large fragments too weakly, to the slab and to each other. A star marks what is adsorbed. Energies are electronic, with no zero-point energy unless they say so. PET-MAD ran with D3 dispersion. The slab is Al48Sc16, with its lowest 32 atoms held, in a cell of 1.16 nm² by 25 Å, with a dipole correction. Its k-mesh is 2×2 shifted for structures and 3×3 shifted for energies, which are extrapolated from a Gaussian smearing of 0.2 eV. Each energy had a search for lower electronic states. rev-vdW-DF2's also tested for a magnet, and the other methods have spin only where it found one. In a bond or a structure the slab's atoms are marked (s) and the layer's (l), and z is from the slab's highest atom under the layer alone. Atoms count as bonded within 1.22 times the sum of their covalent radii plus 0.1 Å, and hollows of different stacking aren't told apart. Wavenumbers are with the slab held still, so by the reduced mass the stretch of a bond to one of its atoms is too low, by up to about half where that atom is much the lighter. The layer is held still too, so the stretch of a heavy atom's bond to one of its light atoms can be several times too low. The layer serves as the surface. Its atoms stay near their places in the lowest arrangement found in which all touch the slab, and none of the slab's moves by over about 1.8 Å. Each energy is taken against that layer alone. Whatever the equation names is added to the whole layer. Whether such a layer would form, or last at a process's temperature, isn't tested here.", "the_layer_alone_in_rev-vdW-DF2": {"copies_by_their_bonds": {"Al to 2 Al and 1 Sc": 12, "Al to 3 Al": 4}, "contacts_of_bonding_length_between_copies": {"Al–Al": 48}}, "known_errors": ["Against 9 binding energies of H, O and small molecules on Ru, Rh and Ir, derived from measurements, the mean absolute error was 0.33 eV (29% of the mean size) in rev-vdW-DF2, 0.49 (43%) in r²SCAN+rVV10, 0.33 (29%) in optB88-vdW and 0.29 (25%) in RPBE. In rev-vdW-DF2, all of them were too strong. RPBE's error is mostly that of NH₃ and two alkanes, which it binds too weakly or not at all. In rev-vdW-DF2, 7 differences between them of over 0.2 eV (0.61 on average) were 25% off, and 100% had the right sign. So rev-vdW-DF2 missed our pass mark (0.2 eV and 25%, with differences under 50% off and 85% right in sign). Trends between faces are barely tested. No measured case had a halogen, a precursor or a large ligand, or was on Mo or a compound.", "That check is of clean faces. Among spectators only two values were checked, water's binding among O on Ru and CO's barrier to burning among O on Rh (with 0.44 of a layer, against the measured 0.5), and the mean absolute error was 0.18 eV (20% of the mean size) in rev-vdW-DF2, 0.33 (37%) in r²SCAN+rVV10, 0.18 (21%) in optB88-vdW and 0.27 (30%) in RPBE. These are too few for a pass.", "A lower arrangement may exist. A fragment that is no step's reactant has seldom had such a start.", "Of 161 random states and tops on covered faces, a search twice as long from another seed found one lower by over 0.1 eV for 29 (18%), by 1.12 eV at most, and only a higher one for 25. It found one for 1 of the 2 that had none.", "In 14 random cases with no spin in the narrower cells, VASP's r²SCAN+rVV10 gave the saddles' heights over their two ends within 0.008 eV of this program's on average (1.0% of their mean size), and 0.04 eV at worst."], "search": "The learned potential PET-MAD relaxed 32 starts, and then 16 changes to the lowest. Another learned potential relaxed the lowest again, with more starts. DFT relaxed 3 of the proposed structures.", "reaction": "CH3(g) → CH3*", "its_energy_eV": {"covered": {"rev-vdW-DF2": -2.05, "r²SCAN+rVV10": -1.92, "optB88-vdW": -2.05, "RPBE": -1.61, "range": "0.44 eV, 23% of their mean size (0.13 eV without RPBE)", "signs": "agree"}, "clean": {"rev-vdW-DF2": -2.17, "r²SCAN+rVV10": -2.07, "optB88-vdW": -2.15, "RPBE": -1.66}}, "rise_from_the_clean_face_eV": {"rev-vdW-DF2": 0.12, "r²SCAN+rVV10": 0.14, "optB88-vdW": 0.1, "RPBE": 0.04, "range": "0.10 eV, of values near zero (0.04 eV without RPBE)", "signs": "agree"}, "in_rev-vdW-DF2": {"bonded": "C to 1 Al", "bonded_on_the_clean_face": "C to 1 Al and 1 Sc; H to 1 Sc", "bonds_to_the_slab_Å": {"C1–Al(l)": [2.02]}, "own_bonds_Å": {"C1–H2": 1.1, "C1–H3": 1.1, "C1–H4": 1.1}, "bader_charge_e": -0.71, "bader_charges_e": {"C1": -0.68, "H2": -0.0, "H3": -0.01, "H4": -0.01}, "work_function_eV": {"the_layer_alone": 4.29, "with_it": 4.32}, "structure_Å": "C1 0.00 0.00 4.58; H2 0.01 -0.99 5.06; H3 0.89 0.56 4.91; H4 -0.89 0.55 4.92; Al(l) -0.03 -0.26 2.57"}, "run_times": ["a search for a fragment's layers with the learned potential PET-MAD (84 atoms): 1,716 s on 16 vCPUs (AMD EPYC).", "anneals by molecular dynamics, and relaxations with a learned potential, and not DFT (80 atoms): 52 s on one shared H100.", "relaxations with a learned potential, and not DFT, 2 runs (80 to 84 atoms): 1 to 11 s each on one shared H100.", "rev-vdW-DF2 relaxation of a slab in our DFT code, 7 runs (80 to 84 atoms): 24 to 107 s each on 16 vCPUs (AMD EPYC, Intel Xeon).", "rev-vdW-DF2 single point on a slab in our DFT code, with a search for lower electronic states, 3 runs (80 to 84 atoms): 14 to 339 s each on 16 vCPUs (AMD EPYC, Intel Xeon).", "a search for a fragment's poses with the learned potential PET-MAD (84 atoms): 140 s on 16 vCPUs (AMD EPYC).", "r²SCAN+rVV10 single point on a slab in our DFT code, with a search for lower electronic states, 2 runs (80 to 84 atoms): 76 to 101 s each on 16 vCPUs (AMD EPYC).", "optB88-vdW single point on a slab in our DFT code, with a search for lower electronic states, 2 runs (80 to 84 atoms): 38 to 66 s each on 16 vCPUs (AMD EPYC, Intel Xeon).", "RPBE single point on a slab in our DFT code, with a search for lower electronic states, 2 runs (80 to 84 atoms): 17 to 28 s each on 16 vCPUs (AMD EPYC).", "rev-vdW-DF2 force constants of an adsorbate by finite differences in our DFT code (84 atoms): 202 s on 16 vCPUs (AMD EPYC)."]}